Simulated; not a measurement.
{"formula": "SrNiAs", "space_group": "I4_1md", "property": "optical response and colour of a metal", "method": {"name": "r²SCAN", "program": "dft", "known_error": "In our tests on 21 metals, its reflectance near 633 nm missed the measured one by 4 percentage points in the median, but by 19 to 28 in copper, TiN and AuAl₂, and in an earlier test by 38 in VN."}, "notes": ["The spectrum is that of independent particles, without local fields or spin–orbit coupling. The free electrons' damping isn't calculated, but taken as 0.1 eV. The transitions between bands are smeared by 0.1 eV, and their lifetimes, which would smooth peaks and dips, are left out.", "A reflectance is a flat surface's at normal incidence, and the colour is that of its mirror reflection in daylight. They and ε are means over polarisations. The film is free-standing and has that mean ε, and the sunlight is AM1.5G. The sphere is far smaller than the wavelength, and a value for a range is a mean over photon energy.", "The lowest plasmon is taken as the first energy at which ε₁ rises through zero with an ε₂ under 2, or under 5 if that zero is sharp. The strongest peak of energy loss can lie far higher. Over 8 eV ε₁ often grazes zero, so the plasmon can be many eV wide, and another zero could have counted. Its energy hasn't been tested against measurement."], "caution": "The crystal's structure or ground state is in some doubt; see the notes after the results.", "values": {"unscreened_plasma_energy_of_free_electrons_eV": 3.29, "least_unscreened_plasma_energy_over_polarisations_eV": 3.16, "polarisation_of_plasmon_and_onset": "none, as they are those of the mean ε", "lowest_plasmon_eV": 13.66, "interband_onset_eV": null, "reflectance_percent": {"450 nm": 34, "550 nm": 44, "633 nm": 52, "650 nm": 53}, "permittivity_at_633_nm": {"ε1": -3.8, "ε2": 9.0}, "interband_ε2": {"0.5 eV": 16, "0.75 eV": 13, "1 eV": 11, "1.25 eV": 16, "1.5 eV": 17, "2 eV": 8.0, "3 eV": 4.1, "5 eV": 6.0}, "plasmonic_quality_−ε1/ε2_at_633_nm": 0.42, "colour_CIELAB": {"L*": 73, "a*": 2, "b*": 14, "C*": 14}, "sunlight_absorbed_by_an_opaque_piece_percent": 54, "daylight_through_a_10_nm_film_percent": 49, "width_of_hyperbolic_range_eV": 0.0, "absorption_of_a_small_sphere_in_water_um2_per_um3": {"400 to 700 nm": 30, "700 to 1350 nm": 8.3}, "mean_interband_ε2_from_800_to_2500_nm": 14}, "structure": {"cell": {"a": 4.235, "c": 14.131}, "sites": [["Sr", "4a", 0, 0, 0], ["Ni", "4a", 0, 0, 0.4141], ["As", "4a", 0, 0, 0.5819]], "relaxed_in": "r²SCAN", "starting_structure": "a calculated one from the Alexandria database"}, "ground_state": {"method": "r²SCAN", "program": "dft", "energy_above_hull_meV_per_atom": 42, "magnetic_order": "none"}, "notes_on_the_results": {"notes": ["The free electrons' plasma energy is 3.29 eV (3.4 across c and 3.2 along c). The mean ε₁ first rises through zero at 0.98 eV, but with an ε₂ of 12 that is too damped to count as a plasmon. The lowest zero that is sharp, or has little loss, is the plasmon at 13.66 eV.", "Up to 8 eV, the mean ε₂ of the transitions between bands has local peaks of 17 at 1.5 eV, 6.9 at 5.2 eV and 6.5 at 6.8 eV. It is already over 1 at 0.3 eV, the lowest energy that is looked at, so no onset is given. A clear window, in which it stays under 1 just above the plasmon, is looked for only where the plasmon lies under 5 eV.", "At 633 nm, by axis, ε is 1.5 + 9.6i across c and −14 + 7.7i along c. Depending on the polarisation, it reflects 39% across c and 79% along c, a contrast of 41 points by the unrounded values.", "Between 0.5 and 5 eV, a small sphere of it in water absorbs with its most prominent peak at 2.92 eV, where its cross-section for each volume is 41 μm² per μm³ and ε is 0.02 + 3.6i. The sphere's plasmon needs ε₁ near −3.5 and a small ε₂.", "From 1.49 eV to 2.91 eV, ε₁ is negative for one polarisation and positive for another, and that is the widest of several such stretches. But to count as hyperbolic it has to be larger in size than ε₂ in both, and no such range is 0.05 eV wide. Within that stretch it comes nearest at 1.72 eV, where ε is 4.0 + 10i across c and −14 + 25i along c.", "The remaining notes are on the crystal's structure and ground state.", "Another structure of this formula, one built by analogy with a form of SrPdAs, in space group P6_3/mmc, lies 32 meV per atom below the crystal."]}, "run_times": {"this_property": ["r²SCAN single point with independent-particle optics (6 atoms, 512 k-points, 101 bands, k·p interpolation between the k-points): 2.3 min on 4 vCPUs (Intel Xeon)."]}}